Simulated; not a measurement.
{"guest": "Cl", "face": "CsCl-type RuSi(110)", "about": "Cl in place of Si, from the face inwards. That bears on whether it gathers at the face of a growing film of RuSi, or is buried in it. The face was cut from the crystal with a = 2.93 Å, with Ru and Si outermost.", "method": "Plane-wave PAW DFT in VASP 6.6.1, with its usual datasets at 450 eV. rev-vdW-DF2 made the structures, from the proposals of the learned potential PET-MAD. RPBE, BEEF-vdW and r²SCAN+rVV10 are single points on those, with all lengths scaled to each one's own lattice. The face is an ideal one, in a small cell with no other defect, and energies are electronic unless they say otherwise. The slab is Ru36Si36, 10.4 Å thick with its lowest 24 atoms held, in a cell of 0.73 nm² by 23.9 Å. Its k-mesh is 3×3 for structures and 4×4 shifted for energies, which are extrapolated from a Gaussian smearing of 0.2 eV, and have a dipole correction. The slab's runs have no spin, and each state was tested for a magnet from one start in rev-vdW-DF2. Against rev-vdW-DF2's, lengths are +0.6% in RPBE, +0.3% in BEEF-vdW, -0.6% in r²SCAN+rVV10. The guest is counted from HCl less ½ H2, in the gas, and the atom that it replaces from solid Si, which needn't be in equilibrium with this compound.", "search": "One Si atom was replaced in each of 3 of its planes. At each site, PET-MAD relaxed 32 starts up to 1.5 Å off the site, and DFT the lowest one or two that stayed within 2.4 Å of it and left the other atoms on theirs. Any structure in which whole planes of the film had slid was set aside, even if lower, since these values are for the unfaulted film. The guest may be lower between the atoms, on top of the face, or where a neighbour has filled the site, none of which is sought here, and nor is any barrier.", "known_errors": ["Our check against measurements, mostly quoted ones, had only lone atoms in pure metals, with no halogen and only two on a lattice site. It added the interstitials' zero-point energies. For the deepest H's energy against the enthalpy of solution in the bulk, in 14 cases (H), rev-vdW-DF2 was off by a mean 0.11 eV (24% of their mean size), and by 21% in the changes between them, which met our mark. The first figure is 42% in RPBE, 52% in BEEF-vdW and 23% in r²SCAN+rVV10. For the face's state against the deepest, beside the enthalpy of segregation, in 15 cases (C, S, Si and H), rev-vdW-DF2 was off by a mean 0.29 eV (23% of their mean size), and by 56% in the changes between them, which missed our mark. The first figure is 25% in RPBE, 25% in BEEF-vdW and 30% in r²SCAN+rVV10. Those on a lattice site were off by 0.70 eV (50%) and 0.75 eV (79%), against measurements that we had marked beforehand as weak.", "In random samples, the differences between a case's states and tops moved by a mean 0.01 eV (1% of their mean size) and at most 0.10 eV, in 174 cases, with two more k-points each way in rev-vdW-DF2. Lone atoms' formation energies then moved by a mean 0.01 eV (1% of their mean size) and at most 0.14 eV, in 171 cases. The Bader charges' grid wasn't tested.", "Our DFT code, a second code with its own datasets, differed on the energies between states and tops by a mean 0.02 eV (1% of their mean size) and at most 0.14 eV, in 122 cases, and in r²SCAN+rVV10 by a mean 0.02 eV (1% of their mean size) and at most 0.15 eV, in 122 cases. It didn't repeat the formation energies.", "On lattice sites, a larger slab moved those differences in rev-vdW-DF2 by a mean 0.11 eV (13% of their mean size) and at most 0.53 eV, in 18 cases, and the formation energies by a mean 0.09 eV (5% of their mean size) and at most 0.59 eV, in 20 cases.", "Between the atoms, a larger slab moved those differences in rev-vdW-DF2 by a mean 0.08 eV (4% of their mean size) and at most 0.37 eV, in 9 cases, and the formation energies by a mean 0.05 eV (4% of their mean size) and at most 0.20 eV, in 9 cases.", "With three times the starts, on the same potential, 1 of 119 states and 1 of 15 tops were new or over 0.05 eV lower."], "sites": [{"site_under_the_outermost_atoms_Å": 0.0, "the_guest_lies": "beside or over the vacancy, rather than in it", "formation_energy_eV": {"rev-vdW-DF2": 0.65, "RPBE": 0.94, "BEEF-vdW": 0.63, "r²SCAN+rVV10": 0.62, "range": "0.32 eV, 45% of their mean size", "signs": "agree"}, "energy_over_that_at_4.2_Å_eV": {"rev-vdW-DF2": -4.0, "RPBE": -4.48, "BEEF-vdW": -4.46, "r²SCAN+rVV10": -4.73, "range": "0.73 eV, 17% of their mean size", "signs": "agree"}, "in_rev-vdW-DF2": {"move_off_the_site_Å": 1.97, "height_over_the_clean_face's_outermost_atoms_Å": 1.57, "nearest_neighbours_Å": {"Ru": [2.44, 2.45]}, "bader_charge_e": -0.47, "largest_move_of_a_film_atom_Å": 0.16, "it_and_its_neighbours_Å": "Cl 0.00 0.00 1.57; Ru 1.41 -1.03 -0.14; Ru 0.48 1.68 -0.14"}}, {"site_under_the_outermost_atoms_Å": 2.1, "the_guest_lies": "in the site", "formation_energy_eV": {"rev-vdW-DF2": 4.27, "RPBE": 5.05, "BEEF-vdW": 4.76, "r²SCAN+rVV10": 4.79, "range": "0.78 eV, 17% of their mean size", "signs": "agree"}, "energy_over_that_at_4.2_Å_eV": {"rev-vdW-DF2": -0.38, "RPBE": -0.37, "BEEF-vdW": -0.33, "r²SCAN+rVV10": -0.55, "range": "0.22 eV, 54% of their mean size", "signs": "agree"}, "in_rev-vdW-DF2": {"move_off_the_site_Å": 0.53, "height_over_the_clean_face's_outermost_atoms_Å": -1.73, "nearest_neighbours_Å": {"Ru": [2.24, 2.25, 2.33, 2.35]}, "bader_charge_e": -0.41, "largest_move_of_a_film_atom_Å": 0.66, "it_and_its_neighbours_Å": "Cl 0.00 0.00 -1.73; Ru -0.84 1.33 -0.13; Ru 0.11 -1.58 -0.13; Ru 2.11 -0.85 -2.24; Ru 1.12 2.01 -2.21"}}, {"site_under_the_outermost_atoms_Å": 4.2, "the_guest_lies": "in the site", "formation_energy_eV": {"rev-vdW-DF2": 4.65, "RPBE": 5.42, "BEEF-vdW": 5.09, "r²SCAN+rVV10": 5.34, "range": "0.77 eV, 15% of their mean size", "signs": "agree"}, "in_rev-vdW-DF2": {"move_off_the_site_Å": 0.08, "height_over_the_clean_face's_outermost_atoms_Å": -4.13, "nearest_neighbours_Å": {"Ru": [2.46, 2.47, 2.59, 2.6, 2.6, 2.6, 2.67, 2.68], "Si": [2.96, 2.96, 2.96, 2.96, 3.0, 3.0]}, "bader_charge_e": -0.43, "largest_move_of_a_film_atom_Å": 0.08, "it_and_its_neighbours_Å": "Cl 0.00 0.00 -4.13; Ru 0.49 -1.40 -2.17; Ru -0.49 1.41 -2.16; Ru 2.50 -0.70 -4.22; Ru -2.50 0.70 -4.21; Ru 1.50 2.12 -4.22; Ru -1.51 -2.12 -4.22; Ru 0.50 -1.41 -6.35; Ru -0.50 1.41 -6.35; Si 1.98 0.70 -2.05; Si 0.98 -2.79 -4.21; Si -1.99 -0.70 -2.05; Si -0.99 2.79 -4.21; Si 1.96 0.69 -6.30; Si -1.96 -0.69 -6.30"}}], "run_times": ["rev-vdW-DF2 single points on a crystal at several volumes in VASP, 2 runs (2 atoms): 370 to 395 s each on 16 vCPUs (AMD EPYC).", "RPBE single points on a crystal at several volumes in VASP, 2 runs (2 atoms): 23 to 31 s each on 16 vCPUs (AMD EPYC).", "BEEF-vdW single points on a crystal at several volumes in VASP, 2 runs (2 atoms): 395 to 431 s each on 16 vCPUs (AMD EPYC).", "r²SCAN+rVV10 single points on a crystal at several volumes in VASP, 2 runs (2 atoms): 89 to 367 s each on 16 vCPUs (AMD EPYC).", "a search with the learned potential PET-MAD, 4 runs (72 atoms): 54 to 67 s each on 16 vCPUs (AMD EPYC).", "rev-vdW-DF2 relaxation of a slab in VASP, with the learned potential PET-MAD choosing the steps, 6 runs (72 atoms): 981 to 1,972 s each on 16 vCPUs (AMD EPYC, Intel Xeon).", "rev-vdW-DF2 single point on a slab in VASP, with Bader's charges by critic2, 4 runs (72 atoms): 657 to 995 s each on 16 vCPUs (AMD EPYC).", "RPBE, BEEF-vdW and r²SCAN+rVV10 single points on a slab in VASP, 4 runs (72 atoms): 2,927 to 4,014 s each on 16 vCPUs (AMD EPYC).", "rev-vdW-DF2 test for spin in VASP, 4 runs (72 atoms): 1,741 to 4,299 s each on 16 vCPUs (AMD EPYC, Intel Xeon).", "rev-vdW-DF2 relaxation of a molecule, and its single points in four functionals, in VASP, 2 runs (2 atoms): 132 to 182 s each on 16 vCPUs (AMD EPYC)."]}